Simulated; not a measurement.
{"formula": "Sc2Pt4GeSi", "space_group": "Amm2", "property": "orbital make-up of the electronic states", "method": {"name": "r²SCAN, with Löwdin's projections of the states", "program": "our DFT code", "known_error": "In our tests on 61 crystals, our DFT code and VASP agreed within 0.05 eV on a centre and 1 point on a share nine times in ten, but another choice of orbitals often changes a share by 10 to 60% of itself, and typically moves a centre by 0.1 eV, or by 0.3 for an early metal's d and 0.7 for a metal's p."}, "notes": ["Our DFT code projects the states on free atoms' orbitals, made orthogonal by Löwdin's method, and our own script averages over energy, so counts and shares are approximate.", "A shell's centre is the mean energy of the middle 80% of its filled states, over all its element's atoms, and its marks are the means around their 10% and 90% points. Its count includes its share of the bonds, so a formally empty shell has one too.", "Energies are from the Fermi level, and states are counted down to −12 eV, or −17 for Sc 3d, Ge 4s, Ge 4p and Si 3p. A shell may have gaps between its marks, so its centre is a mean and needn't be a level. Weight in a distant band can pull a mark far out, and the centre too.", "Densities of states are of both spins, and are converged to about 5%, except beside narrow peaks and in dips. Those at the Fermi level are averaged over about 0.1 eV, so beside a steep edge they take in its tail.", "The rest of the states lies in shells that aren't named, such as most elements' outer s, or in no orbital, as between the atoms. Most metals' empty p shells aren't projected on, so their neighbours' counts and shares take in part of that weight.", "The d shell of Sc is wide enough to take in part of the neighbours' states, so its weight in the filled states and at the Fermi level can be too high.", "These states are calculated without spin–orbit coupling, which would split Pt 5d."], "values": {"filled_shells": {"Sc 3d": {"electrons_per_atom": 1.8, "centre_eV": -2.71, "lower_mark_eV": -6.4, "upper_mark_eV": -0.6}, "Pt 5d": {"electrons_per_atom": 9.0, "centre_eV": -3.98, "lower_mark_eV": -6.1, "upper_mark_eV": -1.9}, "Ge 4s": {"electrons_per_atom": 1.4, "centre_eV": -9.84, "lower_mark_eV": -11.6, "upper_mark_eV": -2.4}, "Ge 4p": {"electrons_per_atom": 3.0, "centre_eV": -4.65, "lower_mark_eV": -7.2, "upper_mark_eV": -0.9}, "Si 3p": {"electrons_per_atom": 2.9, "centre_eV": -4.85, "lower_mark_eV": -7.3, "upper_mark_eV": -1.0}}, "states_at_the_fermi_level_per_eV_per_atom": 0.27, "mean_states_per_eV_per_atom_in_ranges_from_the_fermi_level": {"−1.5 to 0 eV": 0.41, "−0.3 to 0 eV": 0.23, "0 to 0.3 eV": 0.31, "0 to 1.5 eV": 0.44}, "shares_at_the_fermi_level_percent": {"Sc 3d": 31, "Pt 5d": 28, "Ge 4p": 14, "Si 3p": 13, "Ge 4s": 1, "the rest": 14}, "states_at_the_fermi_level_per_eV_per_atom_of_its_element": {"Sc 3d": 0.34, "Pt 5d": 0.15, "Ge 4s": 0.019, "Ge 4p": 0.29, "Si 3p": 0.28}}, "structure": {"cell": {"a": 7.05, "b": 3.691, "c": 9.987}, "sites": [["Sc", "2a", 0, 0, 0], ["Sc", "2b", 0.5, 0, 0.0899], ["Pt", "4c", 0.2078, 0, 0.6788], ["Pt", "4c", 0.3036, 0, 0.4073], ["Ge", "2a", 0, 0, 0.2803], ["Si", "2b", 0.5, 0, 0.8092]], "relaxed_in": "r²SCAN", "starting_structure": "a calculated one from the Open Quantum Materials Database"}, "ground_state": {"method": "r²SCAN", "program": "our DFT code", "energy_above_hull_meV_per_atom": 7, "magnetic_order": "none"}, "notes_on_the_results": {"notes": ["Within 1.5 eV of the Fermi level the density of states, per eV and atom and averaged over about 0.1 eV, is highest (0.78) at the lower end of that range. Within 1.5 eV of the Fermi level it is lowest (0.23) at −0.15 eV."]}, "run_times": {"this_property": ["Our DFT code, r²SCAN single point with density of states (8 atoms, 500 k-points, 3,610-point k-mesh for the density of states): 49 s on 16 vCPUs (AMD EPYC)."]}}